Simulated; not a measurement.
{"formula": "GaN", "space_group": "F-43m", "property": "relaxed structure and ground state", "method": {"name": "optB86b-vdW", "program": "VASP 6.6.1", "in_general": "The crystal is relaxed with density functional theory in VASP, a plane-wave PAW code, using optB86b-vdW, a nonlocal van der Waals functional, with spin. DFT starts from a learned potential's guess (PET-MAD or PET-OMat) where that lies near the starting structure, and from the starting structure too where the guess goes far. A few collinear magnetic orders are tried wherever a moment survives, and the relaxation keeps the starting symmetry unless such an order lowers it. All this is at 0 K, for perfectly ordered crystals, without zero-point energy, spin–orbit coupling or a Hubbard U. VASP gives the energies, forces and stresses, and our own optimiser moves the atoms and the cell, with the stress corrected for the finite cutoff."}, "structure": {"cell": {"a": 4.528}, "sites": [["Ga", "4a", 0, 0, 0], ["N", "4c", 0.25, 0.25, 0.25]], "relaxed_in": "optB86b-vdW", "starting_structure": "a calculated one from the Open Quantum Materials Database", "before_relaxation": {"space_group": "F-43m", "cell": {"a": 4.516}, "sites": [["Ga", "4a", 0, 0, 0], ["N", "4c", 0.25, 0.25, 0.25]]}}, "values": {"volume_Å3_per_atom": 11.6, "density_g_per_cm3": 5.99, "formation_energy_eV_per_atom": -0.587, "band_gap_eV": 1.64, "least_direct_gap_eV": 1.64, "magnetic_order": "none"}, "notes_on_the_results": {"notes": ["Relaxed GaN: space group F-43m, 2 atoms in the primitive cell, 11.60 Å³ per atom, 5.99 g/cm³", "Neighbours: Ga has 4 N at 1.96 Å [GaN₄ tetrahedron]. N has 4 Ga at 1.96 Å. The shortest Ga–Ga distance is 3.20 Å.", "Formation energy: −0.587 eV per atom, from α-Ga (space group Cmce) and N₂ molecules.", "Magnetism: no moments survive from a start with parallel spins.", "Band gap (optB86b-vdW): 1.64 eV, direct, at Γ."]}, "run_times": {"this_calculation": ["VASP, optB86b-vdW single point, 2 runs (2 atoms): 8 s (9×9×9 k-mesh) and 14 s (6×6×6 k-mesh, spin-polarised, light settings) on 16 vCPUs (AMD EPYC).", "The learned potential PET-OMat, finite-difference Hessian to precondition DFT's relaxation (2 atoms): 9 s on 4 vCPUs (AMD EPYC).", "VASP, optB86b-vdW relaxation (2 atoms, 6×6×6 k-mesh, 3 steps): 22 s on 16 vCPUs (AMD EPYC).", "VASP, optB86b-vdW single point with band energies (2 atoms, 7×7×7 k-mesh, bands at 98 k-points): 14 s on 16 vCPUs (AMD EPYC).", "Together these used 16 vCPU-minutes."]}}